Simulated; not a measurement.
{"formula": "TaW7", "space_group": "P4/mmm", "property": "electron–phonon coupling and superconductivity", "method": {"name": "Harmonic phonons and their coupling to the electrons by linear response in PBEsol, with spin–orbit coupling, and then the isotropic Eliashberg equations, with an assumed μ* of 0.13, the conventional value (arXiv:cond-mat/9604124), which we take at the phonons' root mean square energy", "program": "dft", "known_error": "In our tests on 11 heavy superconductors it gave 0.4 to 3.4 times the measured transition temperatures, and typically 0.8 times."}, "notes": ["The mesh of phonons stands for a supercell 13 Å wide. The electrons' smearing of 0.4 eV, with which the phonons were calculated, can hide a weak charge-density wave. For the sums over the Fermi surface, the phonons and their coupling were interpolated onto a much denser mesh.", "A transition temperature of zero means that none was found down to 0.1 K.", "It's in PBEsol since the DFT code's linear response in r²SCAN doesn't take spin–orbit coupling."], "caution": "Some of these results are doubtful; see the notes after them.", "values": {"electron_phonon_coupling_lambda": 0.19, "lambda_by_the_element_that_moves": {"Ta": 0.02, "W": 0.17}, "three_lowest_branches_share_of_lambda_percent": 14, "most_strongly_coupled_share_of_the_zone_that_gives_half_of_lambda_percent": 35, "superconducting_temperature_K": 0.0, "superconducting_temperature_at_other_mu_star_K": {"0.10": 0, "0.16": 0}, "superconducting_temperature_anisotropic_K": 0.0, "sommerfeld_coefficient_with_phonon_enhancement_mJ_per_K2_per_mol_of_formula_units": 7.9, "states_of_both_spins_at_fermi_level_per_eV_per_atom": 0.35, "plasma_energy_eV": 6.0, "root_mean_square_fermi_speed_1e6_m_per_s": 0.79, "coupling_weighted_logarithmic_mean_phonon_energy_meV": 19, "coupling_weighted_root_mean_square_phonon_energy_meV": 20, "lambda_times_mean_square_phonon_energy_meV2": 78, "phonon_energy_below_which_half_of_lambda_lies_meV": 20, "highest_phonon_energy_meV": 28}, "structure": {"cell": {"a": 4.498, "c": 6.374}, "sites": [["Ta", "1a", 0, 0, 0], ["W", "1b", 0, 0, 0.5], ["W", "1c", 0.5, 0.5, 0], ["W", "1d", 0.5, 0.5, 0.5], ["W", "4i", 0, 0.5, 0.2524]], "relaxed_in": "r²SCAN", "starting_structure": "a calculated one from the Open Quantum Materials Database"}, "ground_state": {"method": "r²SCAN", "program": "dft", "energy_above_hull_meV_per_atom": 2, "magnetic_order": "none"}, "notes_on_the_results": {"notes": ["The values aren't for the structure given, but for the one to which it relaxes again in PBEsol without spin–orbit coupling, where its volume is 1.5% smaller.", "With an eighth of the points on the mesh for the Fermi surface, λ comes out 8% higher. That is usually mostly the coarser mesh's own error, and no error bar. The full mesh's density of states is within 3% of the converged one. The phonons' own mesh wasn't refined. At q = (0.5, 0, 0), q = (0.5, 0, 0.5), q = (0.5, 0.5, 0) and q = (0.5, 0.5, 0.5) in the reciprocal axes of the cell that is given, where a distortion would double the primitive cell, the phonons are merely interpolated, so an instability there could be missed."]}, "run_times": {"this_property": ["PBEsol single point, 2 runs (8 atoms): 5 s (64 k-points) and 7 s (720 k-points) on 4 vCPUs.", "PBEsol relaxation (8 atoms, 294 k-points, 5 steps): 9 s on 4 vCPUs (Intel Xeon 6975P-C).", "PBEsol+SOC DFPT electron–phonon coupling with its ground state, Boltzmann resistivity and Eliashberg equations (8 atoms, 486 k-points, 18-point q-mesh, 9,216-point fine k- and q-mesh): 3.6 h on 60 vCPUs (AMD EPYC).", "Together these used 215 vCPU-hours."]}}